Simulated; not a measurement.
{"formula": "SrMgZnF6", "space_group": "P-31c", "property": "point defect", "of": {"defect": "Er on Sr's site"}, "method": {"name": "r²SCAN supercell at one k-point, searched from several starting structures in PBEsol, corrected for its size, and set against HSE06's band edges, with the 4f electrons of Er held in the core, as many as Er³⁺ has", "program": "VASP 6.6.1, with our DFT code for the band edges and the permittivity, and pydefect 0.10.1 for the correction", "known_error": "This sort of defect wasn't checked systematically, but donors' levels deeper than 0.1 eV were 0.4 eV from measured ones on average, and anion vacancies' 0.6 eV; any level at which the 4f shell of Er gains or loses an electron is missing, and so is any charge that needs one; formation energies were 0.5 eV off for Schottky and Frenkel pairs, nearly all in halides, and a like calculation of neutral oxygen vacancies was 0.8 eV off."}, "notes": ["Charges from +1 to −1 were calculated, in a supercell of 72 atoms whose images lie 10.4 Å apart. There, at one mean-value k-point, away from Γ, VASP relaxed ten defect structures with PBEsol, and then, with r²SCAN, the best at each charge that the defect held. A relaxation stops, often at its first step in the second functional, once it is predicted to gain under 4 meV more in the first or 8 meV in the second, and that gain is counted. One that runs out of steps may have up to 50 meV left. The size correction (after Kumagai and Oba) uses a static permittivity of 6.3 to 7.4 by axis.", "The remaining notes are on the crystal's structure and ground state.", "The gap of a halide in r²SCAN is typically 25 to 35% too narrow, by our tests."], "caution": "Some of these results are doubtful; see the notes after them.", "structure": {"cell": {"a": 5.268, "c": 10.397}, "sites": [["Sr", "2b", 0, 0, 0], ["Mg", "2c", "1/3", "2/3", 0.25], ["Zn", "2d", "2/3", "1/3", 0.25], ["F", "12i", 0.0065, 0.3696, 0.1439]], "relaxed_in": "r²SCAN", "starting_structure": "a calculated one from the Alexandria database"}, "values": {"host_band_gap_eV": 7.86, "stable_charges": [1, 0, -1], "transition_levels": [{"charges": "+1/0", "above_valence_band_eV": 6.32, "below_conduction_band_eV": 1.54, "kind": "electron localised at the defect"}, {"charges": "0/-1", "above_valence_band_eV": null, "below_conduction_band_eV": null}], "formation_energy_with_fermi_level_at_valence_band_top_eV": {"+1": -3.83, "0": 2.5, "-1": 9.89}, "formation_energy_with_fermi_level_in_mid_gap_eV": 0.1, "growth_for_these_energies": {"favours_the_defect": "most", "chemical_potentials_from_elements_at_0_K_eV": {"Er": -6.75, "Sr": -4.95}, "in_equilibrium_with": ["the phases into which the crystal would decompose, in its place", "elemental Zn", "solid SrF₂ from the Materials Project", "solid ZnF₂ from the Materials Project", "solid Sr₄Er₃F₁₇ (structure by analogy)"]}, "unpaired_electrons_outside_4f_shells": {"+1": 0, "0": 1, "-1": 0}, "capture_of_a_carrier": {"charge_before": 0, "captures": "hole", "zero_phonon_line_eV": 6.32, "relaxation_energy_eV": 2.68, "mean_phonon_energy_meV": 38, "huang_rhys_factor": 70.3, "classical_barrier_to_nonradiative_capture_eV": 1.23, "emission_peak_if_radiative_eV": 3.64, "emission_width_at_300_K_eV": 0.95}}, "ground_state": {"method": "r²SCAN", "program": "our DFT code", "energy_above_hull_meV_per_atom": 17, "magnetic_order": "none"}, "notes_on_the_results": {"notes": ["Aligned by the mean electrostatic potential, HSE06's valence-band top lies 1.34 eV below r²SCAN's, and its conduction-band bottom 0.42 eV above r²SCAN's, whose gap is 6.10 eV with the supercell's settings. Unless it is said below, a deep level stays put while those edges move, so its depth changes by that edge's shift.", "At the level (+1/0) the electron is localised on a single Zn (one with 6 F neighbours). Its energy is taken from the orbital that it fills, in the distorted cell with that orbital empty, since r²SCAN would spread it out, and moves with the conduction-band bottom from r²SCAN to HSE06. The level (0/−1) isn't settled, since if the localised electron comes out too deep, it comes out too near the conduction band. The crossing (+1/−1) doesn't depend on that, and lies 6.86 eV above the valence-band top.", "At a charge of +1, it has 6 F at 2.21 Å, where Sr had 6 F at 2.44 Å. At a charge of −1, it has 6 F at 2.13 to 2.33 Å, where Sr had 6 F at 2.44 Å, and one F atom has moved 1.8 Å off its site. At a charge of 0 the defect has the localised electron. 59% of its orbital is on one Zn, with 22% in all on three F nearby. The Zn's 6 bonds to F, of 2.00 to 2.19 Å, lengthen by between 0.10 and 0.55 Å. The Zn moves 0.25 Å relative to those neighbours.", "These energies put the crystal 17 meV per atom above its competing phases of other formulas, which is within the functional's error, so it is taken as level with them, which narrows the chemical potentials' range or fixes them.", "At a charge of 0 the defect can capture a hole from the valence-band top, which frees 6.32 eV. The atoms then move, by 8.4 amu^½ Å in mass-weighted distance, and give 2.68 eV to phonons, so the emission peaks at 3.64 eV. Of that relaxation, 0.57 eV is the correction for the cell's size, mostly for the ions' polarisation beyond it. The motion and its forces are only those within the cell. By the forces that set off that motion, the phonons' mean energy is 38 meV, and so the Huang–Rhys factor is 70. That makes the band 0.75 eV wide at half its height in the cold, and 0.95 eV at 300 K. The two states' parabolas cross 1.2 eV up, which is the classical barrier to capture without light. Any error in HSE06's gap passes into these energies. Stiff modes rule the phonons' mean energy, so the Huang–Rhys factor is a lower bound. This isn't the light of a transition within Er's own d or f shells, which wasn't calculated. The hole is taken from its band's edge, though by this method it first traps itself in this crystal, by 1.64 eV, which would lower the zero-phonon line by as much. In our tests in GaN, this method's emission peaks were 0.15 to 0.9 eV too low.", "The 4f electrons of Er are held in the core, so any band edge, level or trapping that they would bring is left out. At a charge of −1 the extra electrons spread widely from each of the search's usual starting structures that settled in PBEsol, whose conduction band lies too low. So three distorted starting structures were relaxed again at a k-point where that band lies 0.82 eV higher. The lowest structure that kept those electrons localised was relaxed in r²SCAN at the usual k-point, and kept them there too.", "By this method an electron also traps itself in the perfect crystal, by 0.58 eV, so no more than the rest of its depth binds it to the defect.", "These numbers aren't settled, and are only for information. Counted from the valence-band top, the runs put the level (0/−1) at 7.39 eV.", "F₂ is taken as no richer than at 1000 K and 1 bar, and all else is at 0 K. With the Fermi level less than 3.83 eV above the valence-band top its energy is below zero, so it would form until it had pushed the Fermi level back.", "The charge 0 may not be stable, since its electron moves with a band edge that may lie far beyond HSE06's. Only the nearest neighbours are listed, so longer bonds may be left out. HSE06 often makes so wide a gap too narrow, by a few tenths of an eV or, in the widest, by over 2 eV, so levels may lie further from one edge or both than is given, and one just inside the true gap may be missed. The edges' error also passes into the formation energies of charged states, and of those with a shallow or localised carrier."]}, "run_times": {"this_property": ["Our DFT code, r²SCAN single point (18 atoms, 48 k-points): 7 s on 4 vCPUs (Intel Xeon).", "Our DFT code, HSE06 single point with band energies (18 atoms, 32 k-points, bands at 1 k-point): 26 s on 16 vCPUs (AMD EPYC).", "Our DFT code, r²SCAN single point with band energies (18 atoms, 75 k-points, bands at 4 k-points): 9 s on 4 vCPUs (Intel Xeon).", "Our DFT code, r²SCAN DFPT Γ-point phonons, permittivity and Born charges with their ground state (18 atoms, 48 k-points, further k-points of its own for the field's response): 34 s on 16 vCPUs (AMD EPYC).", "pydefect, finite-size charge corrections, 14 runs: 2 to 5 s each on 4 vCPUs (AMD EPYC), summing to 46 s.", "Its runs, timed or not, include those on the perfect crystal, and any on an element, but not those behind its hull of competing phases."]}}